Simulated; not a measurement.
{"formula": "Eu2Au2Sn5", "space_group": "P2_1/m", "property": "altermagnetism and spin splitting", "method": {"name": "r²SCAN", "program": "dft", "known_error": "Its classing of a given order agreed with a second analysis for all 137 antiferromagnets in our tests, so it is as sure as the calculated order and structure."}, "notes": ["These values belong to the calculated collinear order, which may well not be the real one, and another order would have others.", "The values leave out spin–orbit coupling.", "The remaining notes are on the crystal's structure and ground state.", "So a metal's formation energy can be about 0.1 eV too high for each Sn atom, as our fit to measured intermetallics also finds, with a wide scatter. That changes its energy above the hull only where elemental Sn is a competing phase.", "r²SCAN can choose the wrong magnetic order in a metal."], "caution": "The crystal's structure or ground state is in some doubt; see the notes after the results.", "structure": {"cell": {"a": 9.506, "b": 4.602, "c": 10.451, "beta": 91.64}, "sites": [["Eu", "2e", 0.0988, 0.25, 0.2522], ["Eu", "2e", 0.6369, 0.25, 0.2539], ["Au", "2e", 0.1498, 0.25, 0.8745], ["Au", "2e", 0.8229, 0.25, 0.5274], ["Sn", "2e", 0.1068, 0.25, 0.6155], ["Sn", "2e", 0.3825, 0.25, 0.4846], ["Sn", "2e", 0.3969, 0.25, 0.0205], ["Sn", "2e", 0.6315, 0.25, 0.74], ["Sn", "2e", 0.8681, 0.25, 0.9767]], "relaxed_in": "r²SCAN", "starting_structure": "a measured one from the Crystallography Open Database"}, "values": {"is_altermagnet": false, "largest_spin_moment_within_a_sphere_μB": 6.86}, "ground_state": {"method": "r²SCAN", "program": "dft", "energy_above_hull_meV_per_atom": 22, "magnetic_order": "antiferromagnetic", "kind_of_order_is_decided_in_this_method": false}, "notes_on_the_results": {"notes": ["In the calculated order, spins are opposed in all of the Eu1–Eu2 pairs at 4.39 Å and in all of the Eu1–Eu1 pairs at 4.60 Å. An element's sites are numbered as they come in the structure. The real crystal's pattern can be another.", "It isn't an altermagnet, since a translation takes one spin's atoms to the other's, which makes the two spins' bands the same at every k-point. None of the orders that were searched is one.", "The remaining notes are on the crystal's structure and ground state.", "The magnetic order is undecided, since the lowest states are too close to rank with confidence.", "Spin–orbit coupling takes the ground state's density of states at the Fermi level from 0.45 to 0.55 per eV per atom."]}}